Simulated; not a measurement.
{"formula": "Zr3Cu5", "space_group": "P4/mmm", "property": "magnetic ground state among collinear orders", "method": {"name": "r²SCAN", "program": "dft", "known_error": "On metals with no moment on V to Ni or in an f shell in our tests, it told rightly whether a magnet has a net moment or is an antiferromagnet in 4 of 7, gave moments to 7 of 18 that have no magnetic order, and made weak magnets' moments several times too large. Its competing phases and elements may have used any of our builds. Put on one zero, their energies agreed within 0.13 meV per atom in nine of ten, but about one magnetic run in fifty ended in another state."}, "notes": ["The moments are spins alone, and a site's is that within a sphere whose radius is about 0.4 of its atom's shortest bond.", "A label such as Zr1 counts that element's sites, in the structure's order."], "caution": "Some of these results are doubtful; see the notes after them.", "structure": {"cell": {"a": 3.269, "c": 11.817}, "sites": [["Zr", "1a", 0, 0, 0], ["Zr", "2h", 0.5, 0.5, 0.363], ["Cu", "1b", 0, 0, 0.5], ["Cu", "2g", 0, 0, 0.2305], ["Cu", "2h", 0.5, 0.5, 0.1306]], "relaxed_in": "r²SCAN", "starting_structure": "a calculated one from the Alexandria database"}, "values": {"magnetic_order": "antiferromagnetic", "kind_of_order_is_decided_in_this_method": false, "net_moment_μB_per_formula_unit": 0.0, "site_moments_μB": {"Zr1": [0.23, -0.23], "Zr2": [0.23, -0.23], "Cu3": [0.03, -0.03]}, "list_of_orders": [{"order": "the ground state's order (spins opposed in all of the Zr2–Zr2 pairs at 3.24 Å, none at 3.27 Å and all of the Zr1–Zr2 pairs at 4.87 Å)", "energy_meV_per_magnetic_atom": -1.4}, {"order": "spins opposed in none of the Zr2–Zr2 pairs at 3.24 Å, none at 3.27 Å and all of the Zr1–Zr2 pairs at 4.87 Å", "energy_meV_per_magnetic_atom": -0.4}, {"order": "parallel spins", "energy_meV_per_magnetic_atom": 0}]}, "ground_state": {"method": "r²SCAN", "program": "dft", "energy_above_hull_meV_per_atom": 61}, "notes_on_the_results": {"notes": ["By their coarse meshes of k-points, the list's energies can be several meV off.", "The magnetic order is undecided, since the lowest states are too close to rank with confidence. One of them has a net moment of 0.4 μB per formula unit, and the values are for another. Spins are opposed in all of the Zr2–Zr2 pairs at 3.24 Å and in none of the Zr1–Zr1 pairs at 3.27 Å. The spins form alternating (001) layers, 3.2 to 4.3 Å apart. DFT often gives a metal weak moments that the real one lacks, so this one's may not be real.", "This is the lowest state found from ten collinear starts. The list's distances and energies, per Zr, are from rougher runs with fewer k-points, on the structure relaxed from parallel spins. With the full k-points, and relaxed only where that promised a gain, this state lies 1.6 meV per Zr below parallel spins. Relaxing this order promised next to no gain, so its structure is the one to which the parallel start relaxed. The list leaves out further states, from +0.2 up."]}}